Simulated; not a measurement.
{"formula": "Y6RuBr10", "space_group": "P-1", "property": "a calculation that gave no result", "of": {"calculation": "a fit to the energies of spin orders", "settings": {"transition": "Néel"}}, "method": {"name": "a fit to the energies of spin orders, for the crystal as relaxed in r²SCAN+rVV10", "program": "The DFT code for the ground state"}, "notes": ["The remaining notes are on the crystal's structure and ground state.", "r²SCAN+rVV10 can choose the wrong magnetic order, or give one to a crystal that really has none."], "caution": "The crystal's structure or ground state is in some doubt; see the notes after the results.", "structure": {"cell": {"a": 7.266, "b": 9.012, "c": 9.009, "alpha": 108.52, "beta": 97.18, "gamma": 106.27}, "sites": [["Y", "2i", 0.026, 0.6997, 0.9063], ["Y", "2i", 0.1221, 0.043, 0.7516], ["Y", "2i", 0.3772, 0.144, 0.1865], ["Ru", "1a", 0, 0, 0], ["Br", "2i", 0.0899, 0.3716, 0.8202], ["Br", "2i", 0.1977, 0.7297, 0.6376], ["Br", "2i", 0.2658, 0.0871, 0.4651], ["Br", "2i", 0.3671, 0.4677, 0.2792], ["Br", "2i", 0.4505, 0.8168, 0.0886]], "relaxed_in": "r²SCAN+rVV10", "starting_structure": "a calculated one from the Open Quantum Materials Database"}, "ground_state": {"method": "r²SCAN+rVV10", "program": "dft", "energy_above_hull_meV_per_atom": 4, "magnetic_order": "antiferromagnetic"}, "notes_on_the_results": {"notes": ["The calculation in r²SCAN+rVV10 gave no ordering temperature. The couplings were to be fitted to the energies of collinear orders. 15 runs were made, in cells of up to 34 atoms, of which 14 are left out, for moments that changed their sizes or directions. The k-meshes have 18 points. That leaves too few to fix the couplings, so there are no values. Spins that turn over or change size with their order don't follow a Heisenberg model.", "The remaining notes are on the crystal's structure and ground state.", "In r²SCAN+rVV10, a gap as narrow as this crystal's is often half the real one, or less."]}, "run_times": {"this_calculation": ["r²SCAN+rVV10 single point, 15 runs (spin-polarised): from 15 s (17 atoms, 36 k-points) to 57 s (34 atoms, 18 k-points) on 16 vCPUs (Intel Xeon), summing to 9.0 min."]}}